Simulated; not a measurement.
{"formula": "ZrNiRh2", "space_group": "P4/mmm", "property": "Bader charges", "method": {"name": "r²SCAN, with Bader's analysis of the density", "program": "our DFT code", "known_error": "In our tests on over 100 crystals, our DFT code's and VASP's mean charges of an element differed by 0.01 e in the median, and by about 0.3 e at most, in perchlorates, where our DFT code's match a calculation with all the electrons."}, "notes": ["A Bader charge is not an oxidation state: in a salt it's usually smaller, and in an alloy it also counts how the atoms share the space.", "Our own script averages the atoms' charges, and gives any maximum of the density on a bond between two like atoms of a non-metal or metalloid to those atoms.", "Electrons between the atoms, as in an electride, count as an atom's unless the density has a maximum there.", "The remaining notes are on the crystal's structure and ground state.", "r²SCAN can give a metal moments that are too large, or that the real one lacks, and can choose the wrong order."], "structure": {"cell": {"a": 3.93, "c": 3.761}, "sites": [["Zr", "1a", 0, 0, 0], ["Ni", "1c", 0.5, 0.5, 0], ["Rh", "2e", 0, 0.5, 0.5]], "relaxed_in": "r²SCAN", "starting_structure": "a calculated one from the Alexandria database"}, "values": {"mean_charges_e": {"Zr": 1.71, "Ni": -0.21, "Rh": -0.75}, "mean_basin_volumes_Å3": {"Zr": 11.8, "Ni": 12.5, "Rh": 16.9}}, "ground_state": {"method": "r²SCAN", "program": "our DFT code", "energy_above_hull_meV_per_atom": 0, "magnetic_order": "ferromagnetic"}, "run_times": {"this_property": ["Our DFT code, r²SCAN single point with Bader charges (4 atoms, 3,456 k-points, spin-polarised): 82 s on 4 vCPUs (AMD EPYC)."]}}